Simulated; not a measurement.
{"series": "Guests making the same hops into vacancies of amorphous Ru₈₀P₂₀, in which only the guest changes", "guest": "Mg", "host": "amorphous Ru₈₀P₂₀", "what": "One Mg atom on a site of Ru, hopping into a vacancy of that site's element beside it. A real glass needn't diffuse by vacancies, which can close up, above all when it's warm.", "method": "Plane-wave PAW DFT in our DFT code, in neutral cells at the host's own lattice, with a Gaussian smearing of 0.1 eV and no vibrational terms. r²SCAN relaxed the atoms to about 0.025 eV/Å, and ran climbing-image elastic bands to 0.06, at the one k-point (¼, ¼, ¼) and without the program's default test that a top has only one unstable direction. Its energies are single points with a search for lower electronic states, on a shifted 2×2×2 mesh, with a smooth cutoff centred on 510 eV, and are extrapolated to no smearing. PBEsol and RPBE have the same structures, scaled to the host's volume in that functional, with no relaxation or search of their own, so a very low barrier can come out negative. They start from r²SCAN's state, or for a foreign guest from V to Ni afresh, with a moment on it.", "search": "The learned potential PET-MAD-S 1.6 tried 96 random vacancies, each with up to three of its nearest like atoms. 89 stayed open at both ends of a hop with a barrier, and each took its easiest such hop. r²SCAN ran 12 of them for the host's own atom, and these are among those that it confirmed. So they aren't a fair sample of all its sites, and probably favour that atom over a guest. A guest starts from that atom's band. The potential also relaxed three bowed paths for it, and r²SCAN ran the lowest that went another way, if that was about as low. Other neighbours' hops, and the vacancy's way back round the guest, weren't tried.", "definitions": "The substitution energy is that of exchanging a host atom for the guest, with both elements as reservoirs. It and the binding count from any lower state to which the host relaxed once its atom was put back (host_settled_by_eV). A vacancy's formation energy is against its own element too. The binding is positive where the guest makes the vacancy cheaper to form. The barrier is the path's top over its start. The activation over the host's own atom is the guest's barrier, less that atom's on the same hop and less the binding. An element's reference is its crystal, relaxed in each functional: hexagonal close-packed Mg; hexagonal close-packed Ru. A rate is (kT/h) exp(−barrier/kT), with that prefactor assumed, for a guest that is already at the start. It ignores the hop back, and so is no rate of diffusion. Neighbours lie within 0.45 Å of the sum of the two covalent radii. Charges and volumes are Bader's, and are null where the program warned of unstable basins at or beside the guest, and for Be, whose charges proved erratic. Moments are Hirshfeld's, and in a host that is otherwise no magnet a small one on the cell alone may be an artefact. atoms_near lists those within 3.6 Å of the guest, by their x, y and z from it in Å. band is at the one k-point, and gives each image's distance of the guest from its start in Å, and its energy in eV. Of the other bands, an unfinished one was usually stopped as too high, so its top is no saddle, and one to no well ends under 0.05 eV below its top. band's_warnings are the program's own codes. estimated_change_at_a_relaxed_volume_eV comes from the pressures and the bulk modulus, and isn't included in any value.", "lab_check": "This missed its check. In 16 cases in Pd–Cu–Si and Fe–Ni–B glasses, changes between guests in the main method's mean activation over the host's own atom were set against those in measured activation energies of diffusion (as tabulated by Faupel et al., Rev. Mod. Phys., 2003). They were off by a mean of 0.92 eV, or 105% of their measured size, and 20 of the 45 over 0.3 eV had the right sign. No barrier, binding, substitution energy or vacancy's energy was checked by itself.", "known_errors": "Sites differ, and one guest's barriers in one host scatter by a median 60% of their mean. A missed path leaves a barrier too high. Twice as many bowed paths from another seed moved 48 barriers by a mean of 0.000 eV (0.0% of their mean size). Going from the one k-point to the mesh moved 1309 barriers of voids and vacancies by a mean of 0.05 eV (5% of their mean size), and a 3×3×3 mesh then moved 16 voids' barriers by a mean of 0.02 eV (1% of their mean size). VASP's r²SCAN, on the same structures, differed from 23 barriers by a mean of 0.005 eV (0.5% of their mean size). The test of a top's order left 13 voids' barriers unchanged, 12 of them in metallic glasses. Three more, in trial cells of nitrides, gave no comparison, as the repeat found a lower start. No larger cell was tried.", "the_host": {"cells": "3 periodic cells with no surface, chosen from four or five for a low energy and no strong Bragg peak, though so small a cell can be partly ordered or demixed. Learned potentials quenched them from the melt (NEP89, under 1 GPa, at about 2 and 40 K/ps). The learned PET-MAD-S 1.6 annealed each briefly and kept whichever of 500 or more local disturbances, swaps of unlike atoms among them, lowered it, and r²SCAN relaxed it to about zero stress. Such a glass can still settle further, and a deposited film can be more porous, less pure or crystalline.", "atoms_in_a_cell": {"P": 20, "Ru": 80}, "in_r²SCAN_without_spin": {"density_g_cm3": 10.66, "one_cell's_rough_bulk_modulus_GPa": 290, "states_at_the_Fermi_level_per_eV_and_atom": 0.82, "mean_Bader_charges_e": {"P": -0.18, "Ru": 0.04}}}, "over_the_hops": {"on_Ru_sites": {"substitution_energy_eV": {"count": 4, "mean": {"r²SCAN": -0.33, "PBEsol": -0.18, "RPBE": -0.26}, "r²SCAN's_range": [-0.7, 0.13], "r²SCAN's_standard_error": 0.17, "methods'_agreement_beyond_0.05_eV": {"on_each_member's_sign": {"agree": 4, "disagree": 0}, "on_each_pair's_order": {"agree": 6, "disagree": 0}}}, "binding_to_the_vacancy_eV": {"count": 3, "mean": {"r²SCAN": 0.38, "PBEsol": 0.43, "RPBE": 0.38}, "r²SCAN's_range": [0.13, 0.74], "r²SCAN's_standard_error": 0.18, "methods'_agreement_beyond_0.05_eV": {"on_each_member's_sign": {"agree": 3, "disagree": 0}, "on_each_pair's_order": {"agree": 3, "disagree": 0}}}, "barrier_eV": {"count": 2, "mean": {"r²SCAN": 0.39, "PBEsol": 0.3, "RPBE": 0.34}, "r²SCAN's_range": [0.24, 0.53], "r²SCAN's_standard_error": 0.14, "methods'_agreement_beyond_0.05_eV": {"on_each_member's_sign": {"agree": 2, "disagree": 0}, "on_each_pair's_order": {"agree": 1, "disagree": 0}}}, "activation_over_the_host's_own_atom_eV": {"count": 2, "mean": {"PBEsol": -1.13, "RPBE": -0.96}, "r²SCAN's_range": [-0.27], "r²SCAN's_standard_error": 0.72, "methods'_agreement_beyond_0.05_eV": {"on_each_member's_sign": {"agree": 2, "disagree": 0}, "on_each_pair's_order": {"agree": 1, "disagree": 0}}}}}, "hops": [{"hop": 1, "cell": 1, "between_sites_of": "Ru", "doubts": ["Some of these results are doubtful; see the notes after them."], "barrier_eV": {"r²SCAN": 0.24, "PBEsol": 0.13, "RPBE": 0.18}, "end_over_start_eV": {"r²SCAN": 0.27, "PBEsol": 0.17, "RPBE": 0.21}, "substitution_energy_eV": {"r²SCAN": -0.31, "PBEsol": -0.13, "RPBE": -0.22}, "binding_to_the_vacancy_eV": {"r²SCAN": 0.27, "PBEsol": 0.29, "RPBE": 0.27}, "activation_over_the_host's_own_atom_eV": {"PBEsol": -1.95, "RPBE": -1.66}, "barrier_of_the_host's_own_atom_eV": {"PBEsol": 1.78, "RPBE": 1.57}, "vacancy's_formation_energy_with_no_guest_eV": {"r²SCAN": 1.56, "PBEsol": 1.79, "RPBE": 1.5}, "log10_of_the_hop's_rate_per_s": {"100 °C": {"r²SCAN": 9.6, "PBEsol": 11.1, "RPBE": 10.4, "spread": 1.5}, "400 °C": {"r²SCAN": 11.3, "PBEsol": 12.2, "RPBE": 11.8, "spread": 0.9}}, "in_r²SCAN": {"with_no_vacancy": {"distance_from_the_site_Å": 0.2, "neighbours": {"P": {"count": 1, "shortest_Å": 2.55, "mean_Å": 2.55}, "Ru": {"count": 11, "shortest_Å": 2.61, "mean_Å": 2.8}}, "charge_e": 1.6, "volume_Å³": 4.9, "moment_μB": 0.0}, "at_the_start": {"neighbours": {"P": {"count": 1, "shortest_Å": 2.58, "mean_Å": 2.58}, "Ru": {"count": 10, "shortest_Å": 2.6, "mean_Å": 2.81}}, "charge_e": 1.59, "volume_Å³": 5.2, "moment_μB": 0.0, "atoms_near": "P 0.61 -1.78 -1.76; Ru 1.78 -1.87 0.33; Ru -0.88 1.91 -1.53; Ru 1.33 0.38 2.22; Ru -1.80 1.68 0.91; Ru -1.35 -0.64 -2.36; Ru -0.71 -2.57 0.89; Ru -2.72 -0.94 0.17; Ru 2.89 0.77 -0.06; Ru -1.39 -0.23 2.73; Ru 1.39 1.70 -2.16; P -0.13 2.07 2.65; Ru 2.75 -0.84 -2.14"}, "at_the_top": {"neighbours": {"P": {"count": 2, "shortest_Å": 2.55, "mean_Å": 2.59}, "Ru": {"count": 10, "shortest_Å": 2.6, "mean_Å": 2.8}}, "charge_e": 1.6, "volume_Å³": 5.1, "moment_μB": 0.0, "atoms_near": "P 0.51 2.50 0.15; Ru -1.74 -0.25 -1.92; Ru 2.19 -1.42 -0.35; P -1.03 -0.23 2.41; Ru 0.44 -1.88 1.88; Ru -2.62 -0.56 0.50; Ru 0.81 -0.47 -2.63; Ru 2.38 1.31 -0.67; Ru -1.94 2.09 -0.21; Ru 2.26 0.24 1.79; Ru -0.15 1.96 2.25; Ru 0.13 2.16 -2.15"}, "moving_most_across_the_top": "Ru, 6.4 Å from the guest", "at_the_end": {"neighbours": {"P": {"count": 2, "shortest_Å": 2.54, "mean_Å": 2.58}, "Ru": {"count": 10, "shortest_Å": 2.61, "mean_Å": 2.8}}, "charge_e": 1.6, "volume_Å³": 5.1, "moment_μB": 0.0}, "jump_Å": 2.34, "neighbours_left_behind": 6, "other_atoms_that_moved_over_1_Å": [], "band": [[0.0, 0.0], [0.3, 0.21], [0.5, 0.27], [0.8, 0.06], [0.11], [2.2, 0.1], [2.3, 0.33], [2.3, 0.4], [2.3, 0.39]], "moved_with_spin": false, "rise_in_the_cell's_pressure_from_start_to_top_GPa": -0.18, "estimated_change_at_a_relaxed_volume_eV": {"barrier": 0.0}}, "notes_on_the_results": {"doubts": ["The motion across the top is chiefly that of other atoms, so the barrier of the hopping atom's own step may differ.", "The end lies under 0.05 eV below the top, on the band or in the single points, so the guest may fall straight back."]}}, {"hop": 2, "cell": 1, "between_sites_of": "Ru", "no_barrier": "The guest hardly rests at its start, as its path rises by under 0.05 eV, on the band or in the single points.", "substitution_energy_eV": {"r²SCAN": -0.42, "PBEsol": -0.27, "RPBE": -0.35}, "binding_to_the_vacancy_eV": {"r²SCAN": 0.74, "PBEsol": 0.84, "RPBE": 0.72}, "barrier_of_the_host's_own_atom_eV": {"r²SCAN": 0.57, "PBEsol": 0.5, "RPBE": 0.5}, "vacancy's_formation_energy_with_no_guest_eV": {"r²SCAN": 1.53, "PBEsol": 1.74, "RPBE": 1.46}, "in_r²SCAN": {"with_no_vacancy": {"distance_from_the_site_Å": 0.0, "neighbours": {"Ru": {"count": 11, "shortest_Å": 2.58, "mean_Å": 2.79}}, "charge_e": 1.59, "volume_Å³": 5.1, "moment_μB": 0.0}, "at_the_start": {"neighbours": {"P": {"count": 1, "shortest_Å": 2.79, "mean_Å": 2.79}, "Ru": {"count": 10, "shortest_Å": 2.66, "mean_Å": 2.91}}, "charge_e": 1.61, "volume_Å³": 5.8, "moment_μB": 0.0, "cell's_moment_μB": 0.7, "atoms_near": "Ru -0.52 1.64 -2.02; Ru 1.00 0.54 2.40; Ru 0.07 -1.97 1.85; P 0.88 -0.09 -2.64; Ru -1.24 -2.46 -0.58; Ru 1.13 2.66 -0.07; Ru -2.45 1.64 -0.05; Ru -2.34 -0.25 -1.80; Ru -1.66 -0.18 2.59; Ru -0.95 2.33 1.88; Ru 1.10 -2.23 -2.05; P 0.84 -3.39 0.08; Ru 2.92 -1.06 1.60"}}}, {"hop": 3, "cell": 2, "between_sites_of": "Ru", "doubts": ["Some of these results are doubtful; see the notes after them."], "barrier_eV": {"r²SCAN": 0.53, "PBEsol": 0.47, "RPBE": 0.5}, "end_over_start_eV": {"r²SCAN": 0.44, "PBEsol": 0.45, "RPBE": 0.44}, "substitution_energy_eV": {"r²SCAN": -0.7, "PBEsol": -0.55, "RPBE": -0.62}, "binding_to_the_vacancy_eV": {"r²SCAN": 0.13, "PBEsol": 0.15, "RPBE": 0.14}, "activation_over_the_host's_own_atom_eV": {"r²SCAN": -0.27, "PBEsol": -0.32, "RPBE": -0.25}, "barrier_of_the_host's_own_atom_eV": {"r²SCAN": 0.67, "PBEsol": 0.65, "RPBE": 0.62}, "vacancy's_formation_energy_with_no_guest_eV": {"r²SCAN": 1.16, "PBEsol": 1.36, "RPBE": 1.12}, "log10_of_the_hop's_rate_per_s": {"100 °C": {"r²SCAN": 5.7, "PBEsol": 6.5, "RPBE": 6.1, "spread": 0.8}, "400 °C": {"r²SCAN": 9.2, "PBEsol": 9.6, "RPBE": 9.4, "spread": 0.4}}, "in_r²SCAN": {"with_no_vacancy": {"distance_from_the_site_Å": 0.3, "neighbours": {"P": {"count": 2, "shortest_Å": 2.59, "mean_Å": 2.73}, "Ru": {"count": 11, "shortest_Å": 2.68, "mean_Å": 2.85}}, "charge_e": 1.62, "volume_Å³": 5.1, "moment_μB": 0.0}, "at_the_start": {"neighbours": {"P": {"count": 2, "shortest_Å": 2.63, "mean_Å": 2.75}, "Ru": {"count": 11, "shortest_Å": 2.71, "mean_Å": 2.93}}, "charge_e": 1.61, "volume_Å³": 5.5, "moment_μB": 0.0, "atoms_near": "P 1.09 2.38 0.26; Ru -2.21 1.21 -0.99; Ru -1.53 -2.03 0.99; Ru 2.75 0.06 0.33; Ru 1.29 -2.12 1.27; Ru -0.06 -2.47 -1.31; Ru -0.98 -0.45 -2.63; Ru 1.02 1.28 2.35; P -2.47 -1.15 -0.92; Ru -1.03 2.69 1.02; Ru -0.70 -0.79 3.03; Ru -0.33 2.04 -2.46; Ru -2.82 0.66 1.49; Ru 2.18 2.20 -1.64; P -1.22 1.42 3.03"}, "at_the_top": {"neighbours": {"P": {"count": 2, "shortest_Å": 2.72, "mean_Å": 2.73}, "Ru": {"count": 8, "shortest_Å": 2.46, "mean_Å": 2.83}}, "charge_e": 1.6, "volume_Å³": 5.5, "moment_μB": 0.0, "atoms_near": "Ru 1.84 0.75 1.44; Ru -1.96 -0.05 -1.59; Ru -1.70 -2.11 0.16; P -0.10 -1.30 -2.38; P -0.19 2.52 1.06; Ru 0.33 -1.57 2.25; Ru 0.54 1.04 -2.57; P 1.05 -2.74 0.34; Ru 2.76 0.82 -1.15; Ru 1.28 2.79 -0.56; Ru -1.28 2.57 -1.36; P -3.39 -0.59 0.28; Ru -3.09 1.70 0.15; Ru 1.92 -2.27 -1.91"}, "moving_most_across_the_top": "the guest", "at_the_end": {"neighbours": {"P": {"count": 3, "shortest_Å": 2.56, "mean_Å": 2.71}, "Ru": {"count": 8, "shortest_Å": 2.45, "mean_Å": 2.8}}, "charge_e": 1.6, "volume_Å³": 5.2, "moment_μB": 0.0}, "jump_Å": 2.12, "neighbours_left_behind": 8, "other_atoms_that_moved_over_1_Å": [], "band": [[0.0, 0.0], [0.1, 0.06], [0.1, 0.15], [0.3, 0.25], [1.0, 0.45], [1.5, 0.52], [2.0, 0.48], [2.1, 0.48]], "moved_with_spin": false, "rise_in_the_cell's_pressure_from_start_to_top_GPa": -0.05, "estimated_change_at_a_relaxed_volume_eV": {"barrier": 0.0}}, "notes_on_the_results": {"doubts": ["The end lies under 0.05 eV below the top, on the band or in the single points, so the guest may fall straight back."]}}, {"hop": 4, "cell": 3, "between_sites_of": "Ru", "no_barrier": "The guest hardly rests at its start, as its path rises by under 0.05 eV, on the band or in the single points.", "no_binding": "The pair falls from its start with hardly any barrier, so that is no resting place.", "substitution_energy_eV": {"r²SCAN": 0.13, "PBEsol": 0.24, "RPBE": 0.16}, "barrier_of_the_host's_own_atom_eV": {"r²SCAN": 1.0, "PBEsol": 0.92, "RPBE": 0.97}, "vacancy's_formation_energy_with_no_guest_eV": {"r²SCAN": 1.51, "PBEsol": 1.84, "RPBE": 1.46}, "in_r²SCAN": {"with_no_vacancy": {"distance_from_the_site_Å": 0.1, "neighbours": {"P": {"count": 1, "shortest_Å": 2.56, "mean_Å": 2.56}, "Ru": {"count": 11, "shortest_Å": 2.53, "mean_Å": 2.8}}, "charge_e": 1.6, "volume_Å³": 4.8, "moment_μB": 0.0}, "at_the_start": {"neighbours": {"P": {"count": 2, "shortest_Å": 2.58, "mean_Å": 2.64}, "Ru": {"count": 10, "shortest_Å": 2.57, "mean_Å": 2.89}}, "charge_e": 1.61, "volume_Å³": 5.3, "moment_μB": 0.0, "atoms_near": "Ru -0.91 2.38 -0.35; P 1.63 -0.82 1.82; Ru -0.66 -0.34 2.49; Ru -0.70 -0.80 -2.40; Ru 1.51 -1.94 -0.97; P -2.24 0.60 -1.36; Ru -2.70 0.60 0.85; Ru 0.55 1.50 -2.45; Ru 1.95 2.36 -0.30; Ru 2.79 0.32 -1.30; Ru 1.52 1.52 2.37; Ru 0.40 -2.73 1.72; Ru -1.18 2.23 2.23"}}}], "run_times": ["r²SCAN relaxations and elastic bands in our DFT code, for a hop into a vacancy, 4 runs (99 atoms): 25 to 40 s each on one H200.", "searches for lower electronic states, and single points in r²SCAN, PBEsol and RPBE, in our DFT code, 6 runs (99 to 100 atoms): 35 to 132 s each on one H200.", "a search for paths on the learned potential PET-MAD-S 1.6, 4 runs (99 atoms): 63 to 1,053 s each on 4 vCPUs (AMD EPYC, Intel Xeon).", "r²SCAN relaxations and elastic bands in our DFT code, for a hop into a vacancy, 4 runs (99 atoms): 24 to 40 s each on one H100.", "searches for lower electronic states, and single points in r²SCAN, PBEsol and RPBE, in our DFT code, 9 runs (99 to 100 atoms): 33 to 118 s each on one H100.", "r²SCAN relaxations in our DFT code, of a guest on the host's site, 4 runs (100 atoms): 161 to 816 s each on 8 vCPUs (Intel Xeon).", "r²SCAN relaxation of an element's crystal in our DFT code, 2 runs (2 atoms): 7 to 12 s each on 8 vCPUs (AMD EPYC).", "PBEsol relaxation of an element's crystal in our DFT code, 2 runs (2 atoms): 6 to 9 s each on 8 vCPUs (AMD EPYC).", "RPBE relaxation of an element's crystal in our DFT code, 2 runs (2 atoms): 7 to 8 s each on 8 vCPUs (AMD EPYC)."]}